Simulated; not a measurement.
{"formula": "TaC2H6SeCl5", "space_group": "Cmc2_1", "property": "relaxed structure and formation energy", "method": {"name": "r²SCAN+rVV10", "program": "dft", "known_error": "On molecular and organic crystals with hydrogen in our tests, none with a Hubbard U, it put 14 formation energies 0.1 eV per atom below their measured enthalpies, and made volumes 5% too small, on average. Its competing phases and elements may have used any of our builds. Put on one zero, their energies agreed within 0.13 meV per atom in nine of ten, but about one magnetic run in fifty ended in another state."}, "notes": ["A learned potential took the relaxation's first steps, and DFT finished it. No distortion of lower symmetry was looked for, except any that an order of spins or orbitals brings, so the crystal may be unstable against one.", "The values with spin–orbit coupling rest on a further run, with no atom moved. All the others leave it out.", "The hull is built from a list of measured and predicted phases of these elements, in the same method. Most of those were relaxed by a learned potential and then loosely by DFT, which in a few left the potential's cell as it was.", "In our tests the cohesive energies of 22 transition metals missed by 0.4 eV per atom on average, and a compound carries its elements' errors in proportion.", "The formation energy leaves out zero-point energy, which matters with so much hydrogen.", "The cohesive energy is relative to free atoms, and not to free molecules.", "A label such as H1 counts that element's sites, in the structure's order.", "Our list of phases has no other structure of this formula, so none was compared.", "In a crystal of molecules, the gap in r²SCAN+rVV10 was typically 35 to 45% narrower than by G₀W₀ in our tests."], "values": {"formation_energy_eV_per_atom": -0.771, "energy_above_hull_meV_per_atom": 19, "cohesive_energy_eV_per_atom": 3.91, "band_gap_eV": 2.49, "gap_is_direct": true, "least_direct_gap_eV": 2.49, "density_g_per_cm3": 3.05, "volume_Å3_per_atom": 16.97, "magnetic_order": "none", "formation_energy_with_spin_orbit_eV_per_atom": -0.771, "band_gap_with_spin_orbit_eV": 2.39, "least_direct_gap_with_spin_orbit_eV": 2.39, "dimensions_of_bonding": 0, "is_polar": true, "nearest_neighbours_Å": {"C–H": 1.09, "C–Se": 1.95, "Ta–Cl": 2.3}, "neighbours": {"Ta": "5 Cl at 2.30 to 2.34 Å and 1 Se at 2.81 Å [TaCl₅Se octahedron, angles 83 to 97°]", "C": "3 H at 1.09 Å and 1 Se at 1.95 Å", "H1, H2 and H3": "1 C at 1.09 Å", "Se": "2 C at 1.95 Å (95° apart) and 1 Ta at 2.81 Å", "Cl1, Cl2, Cl3 and Cl4": "1 Ta at 2.30 to 2.34 Å"}, "lowest_mixture_of_other_formulas": [{"formula": "CH4", "space_group": "I-43m", "share_of_atoms": 0.5, "formation_energy_eV_per_atom": -0.258, "structure_is_from": "the Materials Project"}, {"formula": "TaCl5", "space_group": "C2/m", "share_of_atoms": 0.4, "formation_energy_eV_per_atom": -1.654, "structure_is_from": "the Materials Project"}, {"formula": "Se", "share_of_atoms": 0.067}, {"formula": "C", "share_of_atoms": 0.033}], "energy_above_that_mixture_meV_per_atom": 19}, "structure": {"cell": {"a": 7.995, "b": 11.837, "c": 10.759}, "sites": [["Ta", "4a", 0, 0.2072, 0], ["C", "8b", 0.1803, 0.4459, 0.1929], ["H", "8b", 0.1723, 0.4709, 0.7352], ["H", "8b", 0.1639, 0.3788, 0.261], ["H", "8b", 0.2023, 0.0639, 0.6433], ["Se", "4a", 0, 0.4359, 0.0716], ["Cl", "4a", 0, 0.0193, 0.9454], ["Cl", "4a", 0, 0.1736, 0.2131], ["Cl", "4a", 0, 0.277, 0.7966], ["Cl", "8b", 0.2115, 0.269, 0.5032]], "relaxed_in": "r²SCAN+rVV10", "before_relaxation": {"source": "a calculated one from the Materials Project", "space_group": "Cmc2_1", "cell": {"a": 8.431, "b": 12.651, "c": 11.49}, "sites": [["Ta", "4a", 0, 0.2106, 0], ["C", "8b", 0.1738, 0.4408, 0.1868], ["H", "8b", 0.1634, 0.4808, 0.7268], ["H", "8b", 0.1653, 0.378, 0.2526], ["H", "8b", 0.2167, 0.0653, 0.6367], ["Se", "4a", 0, 0.4275, 0.0747], ["Cl", "4a", 0, 0.0354, 0.944], ["Cl", "4a", 0, 0.1749, 0.1996], ["Cl", "4a", 0, 0.2796, 0.8101], ["Cl", "8b", 0.2238, 0.2685, 0.5022]]}}, "notes_on_the_results": {"notes": ["The strongest bonds, judged by their lengths, form separate TaC₂H₆SeCl₅ groups, and the shortest contact between those is H–Cl at 2.76 Å. Between atoms other than H it is Cl–Cl at 3.38 Å.", "The formation energy is relative to bcc Ta, graphite, H₂ molecules, trigonal Se and Cl₂ molecules.", "No moments survive from a start with parallel spins.", "The band gap is direct, at Γ."]}, "run_times": {"relaxation_and_ground_state": ["r²SCAN+rVV10 single point (30 atoms, 18 k-points, spin-polarised): 11 s on 16 vCPUs (AMD EPYC).", "r²SCAN+rVV10 single point (30 atoms, 16 k-points): 18 s on 4 vCPUs (AMD EPYC).", "r²SCAN+rVV10 relaxation, 2 runs (30 atoms): 15 s (96 k-points, 2 steps) and 24 s (18 k-points, 9 steps) on 16 vCPUs (AMD EPYC).", "r²SCAN+rVV10 single point with band energies, 2 runs (30 atoms, 24 k-points): 13 s (bands at 16 k-points) and 15 s (bands at 42 k-points) on 16 vCPUs (AMD EPYC).", "r²SCAN+rVV10+SOC single point with band energies (30 atoms, 16 k-points, bands at 10 k-points): 27 s on 16 vCPUs (AMD EPYC).", "Together these used 29 vCPU-minutes."]}}